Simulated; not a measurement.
{"formula": "Cu2CdSnSeS3", "space_group": "Cm", "property": "Raman spectrum", "method": {"name": "harmonic modes at Γ, from force constants, Born charges and Raman tensors by perturbation theory in r²SCAN, with Placzek's formula for a powder's areas at 532 nm and 300 K, off resonance", "program": "The DFT code, with our own scripts for the modes, their symmetries and their areas", "known_error": "In our tests on 40 insulators, half of 110 measured Raman lines were met within 1.4%, and nine in ten within 7%."}, "notes": ["Strongest means of largest area. Widths aren't calculated, and a narrow line may stand taller.", "Only a few kinds of bond are examined in naming a mode's motion, so it may also stretch others.", "Copper's filled 3d levels lie too high in r²SCAN, which often makes the gap far too narrow, so the electrons' response may be several times too large.", "Stability away from Γ wasn't calculated.", "The values leave out spin–orbit coupling.", "The remaining notes are on the crystal's structure and ground state.", "r²SCAN puts Cu's and Ag's filled d levels too high, so such a compound's gap is typically 0.6 to 1.1 eV too narrow, and can close."], "caution": "Some of these results are doubtful; see the notes after them.", "structure": {"cell": {"a": 7.983, "b": 7.986, "c": 6.79, "beta": 125.66}, "sites": [["Cu", "4b", 0, 0.2354, 0], ["Cd", "2a", 0.4931, 0, 0.4782], ["Sn", "2a", 0.9869, 0, 0.4844], ["Se", "2a", 0.3792, 0, 0.773], ["S", "2a", 0.8859, 0, 0.7622], ["S", "4b", 0.3524, 0.2596, 0.2079]], "relaxed_in": "r²SCAN", "starting_structure": "a calculated one from the Open Quantum Materials Database"}, "values": {"lines_allowed_by_symmetry": 21, "strongest_line_cm-1": null, "strongest_line_percent_of_area": null, "strongest_line_efficiency_1e-9_per_cm_per_sr": null, "total_efficiency_1e-9_per_cm_per_sr": null, "lines": [{"frequency_cm-1": 56, "symmetry": "A″", "area_percent_of_strongest": null, "kinetic_energy_and_motion": "Cu 37%, Cd 36%"}, {"frequency_cm-1": 58, "symmetry": "A′", "area_percent_of_strongest": null, "kinetic_energy_and_motion": "Cu 45%, Cd 33%"}, {"frequency_cm-1": 71, "symmetry": "A″", "area_percent_of_strongest": null, "kinetic_energy_and_motion": "Cu 87%"}, {"frequency_cm-1": 72, "symmetry": "A′", "area_percent_of_strongest": null, "kinetic_energy_and_motion": "Cd 56%, Sn 29%"}, {"frequency_cm-1": 87, "symmetry": "A′", "area_percent_of_strongest": null, "kinetic_energy_and_motion": "Cu 41%, Sn 32%"}, {"frequency_cm-1": 91, "symmetry": "A″", "area_percent_of_strongest": null, "kinetic_energy_and_motion": "Cu 43%, Sn 33%"}, {"frequency_cm-1": 127, "symmetry": "A′", "area_percent_of_strongest": null, "kinetic_energy_and_motion": "Cu 73%"}, {"frequency_cm-1": 142, "symmetry": "A″", "area_percent_of_strongest": null, "kinetic_energy_and_motion": "Cu 60%, Cd 19%, Sn 18%"}, {"frequency_cm-1": 143, "symmetry": "A′", "area_percent_of_strongest": null, "kinetic_energy_and_motion": "Cu 61%, Cd 17%, Sn 16%"}, {"frequency_cm-1": 163, "symmetry": "A″", "area_percent_of_strongest": null, "kinetic_energy_and_motion": "Se 66%, Cu 31%"}, {"frequency_cm-1": 182, "symmetry": "A′", "area_percent_of_strongest": null, "kinetic_energy_and_motion": "Se 67%, Cd 21%"}, {"frequency_cm-1": 221, "symmetry": "A′", "area_percent_of_strongest": null, "kinetic_energy_and_motion": "Se 50%, Sn 32%"}, {"frequency_cm-1": 237, "symmetry": "A′", "area_percent_of_strongest": null, "kinetic_energy_and_motion": "S 65%, Cu 18%, Se 15%; stretches Cu–S"}, {"frequency_cm-1": 246, "symmetry": "A″", "area_percent_of_strongest": null, "kinetic_energy_and_motion": "S 84%; stretches Cu–S"}, {"frequency_cm-1": 264, "symmetry": "A′", "area_percent_of_strongest": null, "kinetic_energy_and_motion": "S 80%"}, {"frequency_cm-1": 265, "symmetry": "A″", "area_percent_of_strongest": null, "kinetic_energy_and_motion": "S 90%; stretches Cu–S"}, {"frequency_cm-1": 275, "symmetry": "A′", "area_percent_of_strongest": null, "kinetic_energy_and_motion": "S 96%"}, {"frequency_cm-1": 275, "symmetry": "A″", "area_percent_of_strongest": null, "kinetic_energy_and_motion": "S 93%; stretches Cu–S"}, {"frequency_cm-1": 312, "symmetry": "A′", "area_percent_of_strongest": null, "kinetic_energy_and_motion": "S 93%; stretches Sn–S"}, {"frequency_cm-1": 319, "symmetry": "A″", "area_percent_of_strongest": null, "kinetic_energy_and_motion": "S 84%, Sn 16%; stretches Sn–S"}, {"frequency_cm-1": 334, "symmetry": "A′", "area_percent_of_strongest": null, "kinetic_energy_and_motion": "S 83%, Sn 16%; stretches Sn–S"}], "optical_modes_by_where_symmetry_allows_them": {"Raman and infrared": "12A′ + 9A″"}, "mean_electronic_permittivity": null}, "ground_state": {"method": "r²SCAN", "program": "dft", "energy_above_hull_meV_per_atom": 17, "magnetic_order": "none"}, "notes_on_the_results": {"notes": ["In r²SCAN the crystal has almost no gap, so any laser would be in resonance.", "In r²SCAN the least direct gap is only 0.23 eV, under our limit of 0.3 eV, below which the response to a field may not be converged.", "In r²SCAN the least direct gap is only 0.23 eV, under our limit of 0.7 eV, below which a response of third order depends strongly on the gap, and may not be converged. So the lines' areas, the permittivity and any longitudinal frequency are unsettled, and nothing that rests on them counts as a value.", "By the unsettled areas, the line of largest area, at 312 cm⁻¹ and of symmetry A′, has an efficiency of 143768 × 10⁻⁹ per cm and steradian, and 42% of the area of all the transverse lines. Together, they have 341460 × 10⁻⁹ per cm and steradian.", "In the vibration at 312 cm⁻¹, with the largest move of an atom taken as 0.1 Å, the first-order changes of length include +0.02 to +0.05 Å for Cu–S (2.29 to 2.31 Å long), −0.11 to −0.08 Å for Sn–S (2.45 Å long), +0.03 Å for Sn–Se (2.55 Å long) and 0.00 to +0.02 Å for Cd–S (2.55 Å long).", "With a least direct gap of only 0.23 eV in r²SCAN, the Raman strengths are rough, and in our test a gap of 1.2 eV gave ZnO the wrong strongest line. They grow fast as a gap narrows, so any error in the gap shows in them, and a laser of 2.33 eV that is near the real gap, or above it, gives other strengths, by resonance.", "Polar modes are given at their transverse frequencies, with only the Raman area that is scattered within about 15 cm⁻¹ of those. Their longitudinal and oblique waves scatter at other frequencies, up to 343 cm⁻¹, and are left out of the lines, the total and the shares."]}, "run_times": {"this_property": ["r²SCAN DFPT Γ-point phonons with their ground state, 2 runs (8 atoms): 41 s (245 k-points) and 2.5 min (864 k-points) on 16 vCPUs (AMD EPYC).", "r²SCAN DFPT Γ-point phonons, permittivity and Born charges with their ground state (8 atoms, 245 k-points, 10×10×10 k-mesh for the density and further k-points of its own for the field's response): 2.6 min on 16 vCPUs (AMD EPYC).", "r²SCAN DFPT Raman tensors and χ⁽²⁾ with their ground state (8 atoms, 4×4×4 k-mesh, 448-point k-mesh for the density and further k-points of its own for the field's response): 23 min on 16 vCPUs (AMD EPYC).", "Together these used 7.6 vCPU-hours."]}}